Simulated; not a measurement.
{"formula": "SrMnO3", "space_group": "C222_1", "property": "surface energy and band edges", "of": {"face": "(0 0 1)", "termination": "half a plane of SrO, with O at 0.11 Å and Mn at 1.25 Å beneath it as cut"}, "method": {"name": "r²SCAN+U (U = 1.7 eV on Mn) on a slab, with HSE06 for the band edges that are marked so", "program": "dft", "known_error": "Magnets with a gap are untested, and on ten faces of other crystals ionisation energies were on average 0.8 eV too low in r²SCAN and 0.4 eV off in HSE06, and up to 1.7 and 1.1 too low. No slab in those tests had a U."}, "notes": ["The slab was started in the crystal's magnetic order, and no other was tried at the face.", "The band edges are the crystal's own, and leave out the face's states in the gap.", "The moments are sizes, for each element's outermost atoms, however deep those lie. Each is within a sphere whose radius is about 0.4 of its atom's shortest bond, so a change in that bond at the face changes the value by that alone.", "The cut leaves half of one plane on each side, and a face that ends in a whole plane can have very different values.", "The cut breaks 31.1 Sr–O (2.58 to 2.98 Å) and 11.7 Mn–O (1.90 to 1.91 Å) bonds per nm², for the two new faces together.", "With a U, the d or f electrons at a face may have several states, and no other was sought.", "The slab is bare and stoichiometric. A learned potential (PET-OMat) chose its cut and starting positions, from which r²SCAN+U relaxed it, with its middle held. A reconstruction may have been missed.", "The remaining notes are on the crystal's structure and ground state.", "In our tests on oxides, the gap in r²SCAN with a U missed measured ones by 0.5 eV on average, and was about as often too wide as too narrow.", "r²SCAN+U can choose the wrong magnetic order, or give one to a crystal that really has none."], "caution": "Some of these results are doubtful; see the notes after them.", "structure": {"cell": {"a": 5.452, "b": 9.434, "c": 9.085}, "sites": [["Sr", "4a", 0.0167, 0, 0], ["Sr", "4b", 0, 0.3359, 0.25], ["Mn", "8c", 0.0156, 0.3329, 0.887], ["O", "4a", 0.5344, 0, 0], ["O", "4b", 0, 0.8193, 0.25], ["O", "8c", 0.2153, 0.2498, 0.4867], ["O", "8c", 0.227, 0.4086, 0.7382]], "relaxed_in": "r²SCAN+U (U = 1.7 eV on Mn)", "starting_structure": "a calculated one from the Materials Project", "slab": {"atoms": 120, "thickness_A": 27.3, "surface_cell": {"a": 5.45, "b": 9.43, "gamma": 90.0}}}, "values": {"surface_energy_J_per_m2": 1.54, "ionisation_energy_eV": 6.08, "electron_affinity_eV": 3.69, "ionisation_energy_hse06_eV": 6.87, "electron_affinity_hse06_eV": 3.31, "gap_at_face_eV": 1.32, "filled_surface_states_above_valence_top_eV": 0.76, "empty_surface_states_below_conduction_bottom_eV": 0.31, "tensile_surface_stress_averaged_over_directions_N_per_m": -0.1, "outer_atoms_move_out_from_slab_middle_A": {"O": -0.3, "Sr": -0.05}, "moment_within_spheres_of_topmost_atoms_μB": {"Mn": 2.32}, "their_moment_within_spheres_in_the_crystal_μB": {"Mn": 2.51}}, "ground_state": {"method": "r²SCAN+U", "program": "dft", "energy_above_hull_meV_per_atom": 0, "magnetic_order": "antiferromagnetic"}, "notes_on_the_results": {"notes": ["Relaxing moves O atoms by up to 1.3 Å, so the values are of a face that has rearranged, and may no longer end as it was cut.", "Another cut of this face gives 1.72 J/m², as the mean of its two sides."]}, "run_times": {"this_property": ["The learned potential PET-OMat, first guess at the structure, which DFT may not use (20 atoms): 10 s on 4 vCPUs (Intel Xeon).", "The learned potential PET-OMat, screening and relaxations of candidate slabs, 4 runs: from 1.8 min (at most 96 atoms, 1 face) to 5.2 min (at most 200 atoms, 1 face) on 16 vCPUs, summing to 14 min.", "r²SCAN+U relaxation in a fixed cell, 8 runs (spin-polarised, cell with vacuum): from 71 s (60 atoms, 6 k-points, 6 steps) to 4.0 min (120 atoms, 6 k-points, 6 steps) on 16 vCPUs (AMD EPYC), summing to 18 min.", "r²SCAN+U single point, 17 runs (spin-polarised): from 11 s (20 atoms, 72 k-points) to 4.3 min (120 atoms, 12 k-points, cell with vacuum) on 16 vCPUs, summing to 23 min.", "r²SCAN+U single point (20 atoms, 48 k-points, spin-polarised): 33 s on 4 vCPUs (AMD EPYC).", "r²SCAN+U single point with band energies, 4 runs (spin-polarised, cell with vacuum): from 4.4 min (100 atoms, 12 k-points, bands at 18 k-points) to 8.6 min (120 atoms, 12 k-points, bands at 22 k-points) on 16 vCPUs (AMD EPYC), summing to 23 min.", "r²SCAN+U single point with band energies (20 atoms, 32 k-points, bands at 1 k-point, spin-polarised): 26 s on 4 vCPUs (AMD EPYC).", "HSE06 single point with band energies (20 atoms, 32 k-points, bands at 1 k-point, spin-polarised): 76 s on 16 vCPUs (AMD EPYC).", "HSE06 single point, 4 runs (spin-polarised, cell with vacuum): from 2.3 min (40 atoms, 9 k-points) to 7.0 min (80 atoms, 6 k-points) on 16 vCPUs (AMD EPYC), summing to 17 min.", "Together these used 26 vCPU-hours.", "These runs were for 4 cuts of its faces together."]}}